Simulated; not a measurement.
{"material": "Cd on CdSe(000-1)", "family": "semiconductors under one contact", "design": {"semiconductor": "CdSe", "face": "(000-1)", "contact": "Cd"}, "name": "Cd on CdSe(000-1)", "semiconductor": "CdSe", "semiconductor_face": "(000-1)", "contact": "Cd", "contact_structure": "hcp", "contact_space_group": "P6_3/mmc", "spin": "none, so any magnetic order is left out", "terminating_element": null, "segregated_element": null, "method": "Periodic cells of alternating semiconductor and contact, each with two interfaces and its own orientation of the contact, which takes the strain. The learned potential PET-MAD chose each cell's endings and arrangement. Our DFT code then relaxed all but the semiconductor's middle in r²SCAN (PAW, 480 eV). A barrier joins r²SCAN's Fermi level to the bulk's HSE06 band edges through the electrostatic potential in that middle, with spin–orbit coupling in the valence edge. It is the named face's, and the interface energy is the mean of that face's and the opposite one's. The interface energy is against the bulk semiconductor and the strained contact, whose strain energy is the learned potential's, at the chemical potentials given, which are in the middle of any range that is left free, and against the pure element for any added atoms. That with no reservoir has each cell at the potentials that favour it least, of those that the two crystals allow. A relaxation has settled once its forces are under 0.12 eV/Å and the next step promises under 0.03 eV, or once they are under 0.35 eV/Å and two steps have gained under 0.03 eV.", "check_against_measurements": {"summary": "The calculated electron barriers were compared with 84 published values, for cleanly laid metals and a few silicides on 16 semiconductors, and their difference between two semiconductors under one contact was 0.42 eV off (root mean square), or 0.38 eV without two partly finished cases. Diamond, SiC, GaN and ZnO were then set aside, as their barriers had been 0.6 to 1.2 eV off in separate checks of changing the contact, and on the other eleven it was 0.30 eV off, against 0.58 eV for predicting none, with barriers that were 0.16 eV too low on average, and nearly 0.4 eV on ZnS, ZnTe and CdTe. The difference between two contacts on one III–V crystal was worse than predicting none, and so was that between two nitrides or other such compounds on Si or Ge. On Ge, counting a later comparison, six of the seven contacts that were calculated under 0.35 eV measure 0.49 to 0.60. The ordered alloys, InAs, GaSb, AlSb, AlP, BP, BAs, BeTe, CdSe, the polar faces of CdS, compound contacts on any of these but Si and Ge, hole barriers, interface energies and the effect of changing the face are unchecked.", "properties": {"electron barrier": {"bar": "missed, with an error in a change of 0.42 eV, against a bar of 0.40 and 1.50 for predicting no change, once two partly finished cases are counted", "least_change_taken_as_resolved": "0.45 eV"}}, "failed": {"a barrier's change between two contacts on one III–V crystal": "an error in a change of 0.22 eV, against a bar of 0.40 and 0.17 for predicting no change", "a barrier's change between two nitrides or other such compounds on Si or Ge": "an error in a change of 0.36 eV, against a bar of 0.40 and 0.26 for predicting no change"}}, "notes": ["on this polar face the barrier is rough, as the potential's slope in the semiconductor's middle is followed in a straight line to the face", "every interface is clean and at 0 K; the search lets the outer 3 to 4 Å of each crystal mix, which for a reactive metal can take up most or all of the contact, as that may be only 11 Å thick", "the search is short and can miss the lowest arrangement, and the barriers have no image lowering or band bending", "the k-mesh is shifted to leave out the zone's centre, so states at a band's very edge aren't sampled; a negative barrier means that the Fermi level lies in the band, and its size is rough", "VASP supplied the band edges' small steps from the k-mesh to the true extrema, and the spin–orbit shift", "the search could add or remove outer atoms, so the element that meets the contact needn't be the one that usually ends this face"], "electron_barrier_eV": 0.31, "hole_barrier_eV": 1.1, "hse06_band_gap_eV": 1.41, "interface_energy_J_per_m2": 0.3, "interface_energy_with_no_reservoir_J_per_m2": 0.3, "values_are": "means over the cells", "cells_without_a_result": 0, "barrier_standard_error_eV": 0.1, "barrier_standard_error_is": "from the 0.14 eV by which such a contact's cells usually scatter", "chemical_potentials_against_the_elements_eV": {"Cd": 0.0, "Se": -1.53}, "cells": [{"contact_face": "(0001)", "contact_strains_percent": [-2.3, -2.3], "area_angstrom2": 65.4, "formula": "Cd86Se32", "electron_barrier_eV": 0.38, "hole_barrier_eV": 1.04, "interface_energy_J_per_m2": 0.35, "rough_electron_barrier_at_the_opposite_face_eV": -0.11, "k_mesh": [4, 4, 1], "largest_force_eV_per_angstrom": 0.081, "relaxation_settled": true, "thickest_mixed_layer_angstrom": 0.0, "contact_atoms": 54, "contact_atoms_over_3.6_angstrom_from_the_semiconductors": 41, "structure_from_the_learned_potential": {"lattice_angstrom": [[8.692, 0.0, 0.0], [4.346, 7.528, 0.0], [1.215, -3.175, 46.735]], "species": ["Cd", "Cd", "Cd", "Cd", "Cd", "Cd", "Cd", "Cd", "Cd", "Cd", "Cd", "Cd", "Cd", "Cd", "Cd", "Cd", "Cd", "Cd", "Cd", "Cd", "Cd", "Cd", "Se", "Se", "Se", "Se", "Cd", "Cd", "Cd", "Cd", "Se", "Se", "Se", "Se", "Cd", "Cd", "Cd", "Cd", "Se", "Se", "Se", "Se", "Cd", "Cd", "Cd", "Cd", "Se", "Se", "Se", "Se", "Cd", "Cd", "Cd", "Cd", "Se", "Se", "Se", "Se", "Cd", "Cd", "Cd", "Cd", "Se", "Se", "Se", "Se", "Cd", "Cd", "Cd", "Cd", "Se", "Se", "Se", "Se", "Cd", "Cd", "Cd", "Cd", "Se", "Se", "Se", "Se", "Cd", "Cd", "Cd", "Cd", "Cd", "Cd", "Cd", "Cd", "Cd", "Cd", "Cd", "Cd", "Cd", "Cd", "Cd", "Cd", "Cd", "Cd", "Cd", "Cd", "Cd", "Cd", "Cd", "Cd", "Cd", "Cd", "Cd", "Cd", "Cd", "Cd", "Cd", "Cd", "Cd", "Cd", "Cd", "Cd"], "cartesian_positions_angstrom": [[2.166, 3.754, -18.766], [6.515, 1.245, -18.59], [7.954, 3.77, -18.66], [5.076, 3.769, -18.661], [9.395, 6.265, -18.664], [3.61, 1.228, -18.655], [0.726, 1.23, -18.654], [3.632, 6.264, -18.672], [6.512, 6.266, -18.144], [3.633, 4.615, -15.827], [9.415, 4.612, -15.808], [2.175, 2.093, -15.829], [7.972, 2.102, -15.743], [10.869, 7.116, -15.74], [5.07, 2.102, -15.746], [6.522, 4.589, -15.308], [5.054, 7.133, -15.29], [7.987, 7.131, -15.323], [6.524, 1.267, -13.018], [4.402, 5.059, -12.899], [8.638, 5.069, -12.888], [2.177, 1.213, -12.898], [10.865, 3.782, -12.118], [6.521, 3.738, -11.934], [8.664, 0.03, -11.937], [4.378, 0.037, -11.933], [2.175, 3.771, -9.402], [6.522, 3.774, -9.238], [4.354, 7.53, -9.241], [8.69, 7.533, -9.238], [6.521, 1.26, -8.418], [8.716, 5.012, -8.442], [2.173, 1.289, -8.442], [4.324, 5.011, -8.442], [6.519, 1.255, -5.757], [8.692, 5.018, -5.757], [2.173, 1.255, -5.757], [4.346, 5.018, -5.757], [0.0, 0.0, -4.877], [2.173, 3.764, -4.877], [4.346, 0.0, -4.877], [6.519, 3.764, -4.877], [0.0, 0.0, -2.212], [2.173, 3.764, -2.212], [4.346, 0.0, -2.212], [6.519, 3.764, -2.212], [6.519, 1.255, -1.332], [8.692, 5.018, -1.332], [2.173, 1.255, -1.332], [4.346, 5.018, -1.332], [6.519, 1.255, 1.332], [8.692, 5.018, 1.332], [2.173, 1.255, 1.332], [4.346, 5.018, 1.332], [0.0, 0.0, 2.212], [2.173, 3.764, 2.212], [4.346, 0.0, 2.212], [6.519, 3.764, 2.212], [0.0, 0.0, 4.877], [2.173, 3.764, 4.877], [4.346, 0.0, 4.877], [6.519, 3.764, 4.877], [6.519, 1.255, 5.757], [8.692, 5.018, 5.757], [2.173, 1.255, 5.757], [4.346, 5.018, 5.757], [6.539, 1.28, 8.417], [8.678, 4.985, 8.416], [2.159, 1.26, 8.403], [4.348, 5.014, 8.411], [4.347, -0.003, 9.197], [0.005, -0.002, 9.299], [2.175, 3.756, 9.302], [6.502, 3.772, 9.355], [8.67, 7.531, 11.818], [2.192, 3.731, 11.956], [4.374, 7.519, 11.953], [6.472, 3.787, 12.04], [8.701, 5.036, 12.785], [6.498, 1.231, 12.78], [2.206, 1.226, 12.909], [4.288, 5.046, 12.949], [9.026, 5.613, 15.434], [6.158, 0.646, 15.424], [3.202, 0.649, 15.47], [3.308, 5.601, 15.534], [6.199, 5.664, 16.249], [4.698, 3.073, 16.263], [8.99, 0.588, 16.247], [7.599, 3.123, 16.268], [10.494, 3.194, 16.278], [10.589, 6.38, 18.608], [1.91, 1.361, 18.865], [4.806, 1.347, 19.071], [7.715, 6.389, 19.129], [4.78, 6.383, 19.114], [9.146, 3.891, 19.239], [3.338, 3.886, 19.202], [7.681, 1.349, 19.233], [6.244, 3.876, 19.184], [6.238, 0.546, 22.082], [9.142, 5.572, 22.092], [7.689, 3.059, 22.184], [3.341, 0.553, 22.012], [6.24, 5.567, 22.137], [4.794, 3.06, 22.158], [0.45, 0.55, 22.03], [3.338, 5.574, 22.051], [1.894, 3.057, 22.051], [7.708, 1.405, 25.17], [10.605, 6.419, 25.126], [9.152, 3.908, 25.176], [4.812, 1.402, 25.058], [7.707, 6.418, 25.053], [6.264, 3.909, 25.216], [1.908, 1.403, 25.006], [4.806, 6.421, 25.092], [3.359, 3.913, 25.097]]}, "structure_relaxed_in_r2scan": {"lattice_angstrom": [[8.692, 0.0, 0.0], [4.346, 7.528, 0.0], [1.165, -3.211, 46.497]], "species": ["Cd", "Cd", "Cd", "Cd", "Cd", "Cd", "Cd", "Cd", "Cd", "Cd", "Cd", "Cd", "Cd", "Cd", "Cd", "Cd", "Cd", "Cd", "Cd", "Cd", "Cd", "Cd", "Se", "Se", "Se", "Se", "Cd", "Cd", "Cd", "Cd", "Se", "Se", "Se", "Se", "Cd", "Cd", "Cd", "Cd", "Se", "Se", "Se", "Se", "Cd", "Cd", "Cd", "Cd", "Se", "Se", "Se", "Se", "Cd", "Cd", "Cd", "Cd", "Se", "Se", "Se", "Se", "Cd", "Cd", "Cd", "Cd", "Se", "Se", "Se", "Se", "Cd", "Cd", "Cd", "Cd", "Se", "Se", "Se", "Se", "Cd", "Cd", "Cd", "Cd", "Se", "Se", "Se", "Se", "Cd", "Cd", "Cd", "Cd", "Cd", "Cd", "Cd", "Cd", "Cd", "Cd", "Cd", "Cd", "Cd", "Cd", "Cd", "Cd", "Cd", "Cd", "Cd", "Cd", "Cd", "Cd", "Cd", "Cd", "Cd", "Cd", "Cd", "Cd", "Cd", "Cd", "Cd", "Cd", "Cd", "Cd", "Cd", "Cd"], "cartesian_positions_angstrom": [[2.175, 3.767, -18.723], [6.528, 1.258, -18.516], [7.965, 3.778, -18.589], [5.093, 3.782, -18.595], [9.404, 6.279, -18.573], [3.62, 1.24, -18.591], [0.732, 1.248, -18.59], [3.646, 6.286, -18.549], [6.528, 6.278, -18.139], [3.621, 4.6, -15.815], [9.426, 4.596, -15.781], [2.172, 2.097, -15.815], [7.974, 2.096, -15.696], [10.859, 7.099, -15.781], [5.054, 2.095, -15.809], [6.515, 4.586, -15.364], [5.053, 7.119, -15.339], [7.982, 7.118, -15.433], [6.522, 1.255, -13.066], [4.392, 5.048, -12.938], [8.631, 5.053, -12.93], [2.155, 1.206, -12.939], [10.862, 3.772, -12.093], [6.514, 3.729, -11.947], [8.658, 0.016, -11.94], [4.371, 0.031, -11.97], [2.176, 3.772, -9.406], [6.524, 3.775, -9.27], [4.357, 7.531, -9.266], [8.693, 7.536, -9.288], [6.521, 1.259, -8.412], [8.714, 5.018, -8.433], [2.178, 1.283, -8.431], [4.328, 5.011, -8.428], [6.519, 1.255, -5.757], [8.692, 5.018, -5.757], [2.173, 1.255, -5.757], [4.346, 5.018, -5.757], [0.0, 0.0, -4.877], [2.173, 3.764, -4.877], [4.346, 0.0, -4.877], [6.519, 3.764, -4.877], [0.0, 0.0, -2.212], [2.173, 3.764, -2.212], [4.346, 0.0, -2.212], [6.519, 3.764, -2.212], [6.519, 1.255, -1.332], [8.692, 5.018, -1.332], [2.173, 1.255, -1.332], [4.346, 5.018, -1.332], [6.519, 1.255, 1.332], [8.692, 5.018, 1.332], [2.173, 1.255, 1.332], [4.346, 5.018, 1.332], [0.0, 0.0, 2.212], [2.173, 3.764, 2.212], [4.346, 0.0, 2.212], [6.519, 3.764, 2.212], [0.0, 0.0, 4.877], [2.173, 3.764, 4.877], [4.346, 0.0, 4.877], [6.519, 3.764, 4.877], [6.519, 1.255, 5.757], [8.692, 5.018, 5.757], [2.173, 1.255, 5.757], [4.346, 5.018, 5.757], [6.536, 1.277, 8.435], [8.675, 4.98, 8.436], [2.156, 1.257, 8.42], [4.343, 5.013, 8.429], [4.346, -0.007, 9.2], [0.003, -0.004, 9.304], [2.175, 3.754, 9.305], [6.499, 3.769, 9.353], [8.675, 7.521, 11.839], [2.199, 3.726, 11.981], [4.374, 7.516, 11.981], [6.475, 3.777, 12.055], [8.703, 5.023, 12.79], [6.497, 1.223, 12.796], [2.214, 1.215, 12.926], [4.294, 5.042, 12.968], [9.014, 5.594, 15.469], [6.158, 0.629, 15.471], [3.174, 0.637, 15.53], [3.3, 5.584, 15.572], [6.192, 5.644, 16.304], [4.682, 3.052, 16.305], [8.977, 0.565, 16.311], [7.59, 3.105, 16.338], [10.487, 3.175, 16.323], [10.578, 6.409, 18.893], [1.914, 1.391, 18.916], [4.79, 1.385, 19.2], [7.704, 6.419, 19.234], [4.778, 6.407, 19.132], [9.14, 3.918, 19.214], [3.339, 3.912, 19.234], [7.674, 1.391, 19.19], [6.234, 3.908, 19.128], [6.255, 0.562, 22.075], [9.162, 5.586, 22.114], [7.705, 3.075, 22.066], [3.359, 0.57, 22.056], [6.253, 5.576, 22.072], [4.809, 3.076, 22.168], [0.468, 0.571, 22.0], [3.353, 5.584, 22.067], [1.909, 3.074, 22.051], [7.701, 1.406, 25.034], [10.604, 6.418, 25.015], [9.138, 3.901, 25.068], [4.806, 1.4, 25.008], [7.697, 6.411, 24.973], [6.258, 3.904, 25.095], [1.896, 1.401, 24.939], [4.801, 6.417, 24.959], [3.353, 3.914, 25.032]]}}, {"contact_face": "(0001)", "contact_strains_percent": [-4.0, -4.0], "area_angstrom2": 49.1, "formula": "Cd59Se24", "electron_barrier_eV": 0.25, "hole_barrier_eV": 1.17, "interface_energy_J_per_m2": 0.25, "rough_electron_barrier_at_the_opposite_face_eV": -0.01, "k_mesh": [4, 4, 1], "largest_force_eV_per_angstrom": 0.054, "relaxation_settled": true, "thickest_mixed_layer_angstrom": 0.0, "contact_atoms": 35, "contact_atoms_over_3.6_angstrom_from_the_semiconductors": 23, "structure_from_the_learned_potential": {"lattice_angstrom": [[6.519, 3.764, 0.0], [-6.519, 3.764, 0.0], [2.248, 1.177, 44.477]], "species": ["Cd", "Cd", "Cd", "Cd", "Cd", "Cd", "Cd", "Cd", "Cd", "Cd", "Se", "Se", "Se", "Cd", "Cd", "Cd", "Se", "Se", "Se", "Cd", "Cd", "Cd", "Se", "Se", "Se", "Cd", "Cd", "Cd", "Se", "Se", "Se", "Cd", "Cd", "Cd", "Se", "Se", "Se", "Cd", "Cd", "Cd", "Se", "Se", "Se", "Cd", "Cd", "Cd", "Se", "Se", "Se", "Cd", "Cd", "Cd", "Se", "Se", "Se", "Cd", "Cd", "Cd", "Cd", "Cd", "Cd", "Cd", "Cd", "Cd", "Cd", "Cd", "Cd", "Cd", "Cd", "Cd", "Cd", "Cd", "Cd", "Cd", "Cd", "Cd", "Cd", "Cd", "Cd", "Cd", "Cd", "Cd", "Cd"], "cartesian_positions_angstrom": [[-0.691, 2.757, -16.023], [-1.585, 5.522, -15.794], [1.175, 4.954, -16.369], [-3.477, 3.383, -15.797], [3.924, 4.46, -15.431], [2.07, 2.32, -15.316], [-6.238, 3.816, -15.083], [4.336, 2.558, -12.922], [-0.002, 2.456, -12.971], [2.145, 6.281, -12.959], [-2.16, 3.77, -12.076], [2.131, 3.788, -11.985], [-0.012, 7.512, -11.865], [-2.17, 3.767, -9.374], [2.164, 3.774, -9.285], [0.002, 7.533, -9.173], [2.202, 1.264, -8.437], [-2.192, 1.282, -8.435], [-0.02, 5.001, -8.427], [2.173, 1.255, -5.757], [-2.173, 1.255, -5.757], [0.0, 5.018, -5.757], [-2.173, 3.764, -4.877], [0.0, 0.0, -4.877], [2.173, 3.764, -4.877], [-2.173, 3.764, -2.212], [0.0, 0.0, -2.212], [2.173, 3.764, -2.212], [2.173, 1.255, -1.332], [-2.173, 1.255, -1.332], [0.0, 5.018, -1.332], [2.173, 1.255, 1.332], [-2.173, 1.255, 1.332], [0.0, 5.018, 1.332], [-2.173, 3.764, 2.212], [0.0, 0.0, 2.212], [2.173, 3.764, 2.212], [-2.173, 3.764, 4.877], [0.0, 0.0, 4.877], [2.173, 3.764, 4.877], [2.173, 1.255, 5.757], [-2.173, 1.255, 5.757], [0.0, 5.018, 5.757], [2.166, 1.255, 8.408], [-2.169, 1.251, 8.408], [-0.006, 5.008, 8.409], [2.174, 3.765, 9.293], [-0.0, 7.517, 9.293], [-2.184, 3.76, 9.293], [2.147, 3.738, 11.94], [0.007, 0.024, 11.94], [-2.176, 3.749, 11.94], [-4.349, 5.024, 12.879], [-0.018, 5.014, 12.848], [-2.175, 1.236, 12.85], [1.56, 1.957, 15.467], [-0.418, 4.218, 15.396], [-1.375, 1.404, 15.425], [0.521, 6.952, 16.441], [2.315, 4.615, 16.418], [-3.117, 3.561, 16.416], [-2.255, 6.273, 16.578], [0.937, 1.398, 19.773], [0.085, 3.981, 18.591], [-1.741, 1.734, 18.572], [-4.606, 2.412, 19.188], [-0.864, 6.668, 19.619], [2.869, 3.476, 19.572], [-2.699, 4.493, 19.442], [1.641, 4.02, 22.275], [-2.976, 2.378, 21.745], [-5.832, 3.043, 22.223], [4.402, 3.525, 23.01], [-1.238, 4.653, 22.083], [2.559, 1.282, 23.215], [-0.271, 1.956, 22.672], [2.986, 3.501, 25.839], [-1.602, 1.793, 25.396], [-4.454, 2.466, 24.875], [-0.662, 6.622, 25.986], [0.222, 3.988, 25.089], [-2.556, 4.476, 25.888], [1.143, 1.331, 26.322]]}, "structure_relaxed_in_r2scan": {"lattice_angstrom": [[6.519, 3.764, 0.0], [-6.519, 3.764, 0.0], [2.27, 1.257, 44.644]], "species": ["Cd", "Cd", "Cd", "Cd", "Cd", "Cd", "Cd", "Cd", "Cd", "Cd", "Se", "Se", "Se", "Cd", "Cd", "Cd", "Se", "Se", "Se", "Cd", "Cd", "Cd", "Se", "Se", "Se", "Cd", "Cd", "Cd", "Se", "Se", "Se", "Cd", "Cd", "Cd", "Se", "Se", "Se", "Cd", "Cd", "Cd", "Se", "Se", "Se", "Cd", "Cd", "Cd", "Se", "Se", "Se", "Cd", "Cd", "Cd", "Se", "Se", "Se", "Cd", "Cd", "Cd", "Cd", "Cd", "Cd", "Cd", "Cd", "Cd", "Cd", "Cd", "Cd", "Cd", "Cd", "Cd", "Cd", "Cd", "Cd", "Cd", "Cd", "Cd", "Cd", "Cd", "Cd", "Cd", "Cd", "Cd", "Cd"], "cartesian_positions_angstrom": [[-0.714, 2.756, -15.957], [-1.589, 5.524, -15.813], [1.172, 4.911, -16.493], [-3.55, 3.39, -15.851], [3.897, 4.491, -15.385], [2.047, 2.326, -15.293], [-6.264, 3.804, -15.0], [4.392, 2.575, -12.942], [-0.019, 2.464, -12.946], [2.173, 6.296, -13.008], [-2.159, 3.797, -12.032], [2.155, 3.788, -11.998], [0.025, 7.524, -11.83], [-2.172, 3.768, -9.367], [2.164, 3.77, -9.324], [0.001, 7.536, -9.169], [2.202, 1.272, -8.417], [-2.198, 1.28, -8.421], [-0.01, 5.0, -8.413], [2.173, 1.255, -5.757], [-2.173, 1.255, -5.757], [0.0, 5.018, -5.757], [-2.173, 3.764, -4.877], [0.0, 0.0, -4.877], [2.173, 3.764, -4.877], [-2.173, 3.764, -2.212], [0.0, 0.0, -2.212], [2.173, 3.764, -2.212], [2.173, 1.255, -1.332], [-2.173, 1.255, -1.332], [0.0, 5.018, -1.332], [2.173, 1.255, 1.332], [-2.173, 1.255, 1.332], [0.0, 5.018, 1.332], [-2.173, 3.764, 2.212], [0.0, 0.0, 2.212], [2.173, 3.764, 2.212], [-2.173, 3.764, 4.877], [0.0, 0.0, 4.877], [2.173, 3.764, 4.877], [2.173, 1.255, 5.757], [-2.173, 1.255, 5.757], [0.0, 5.018, 5.757], [2.165, 1.258, 8.419], [-2.171, 1.252, 8.419], [-0.006, 5.013, 8.421], [2.172, 3.766, 9.273], [-0.001, 7.52, 9.278], [-2.184, 3.76, 9.271], [2.15, 3.736, 11.934], [0.002, 0.031, 11.939], [-2.176, 3.755, 11.93], [-4.345, 5.022, 12.849], [-0.016, 5.017, 12.811], [-2.182, 1.244, 12.822], [1.559, 1.937, 15.472], [-0.382, 4.205, 15.383], [-1.374, 1.39, 15.42], [0.532, 6.905, 16.32], [2.334, 4.6, 16.466], [-3.092, 3.55, 16.392], [-2.254, 6.266, 16.46], [0.925, 1.398, 19.786], [0.047, 3.988, 18.569], [-1.769, 1.721, 18.624], [-4.622, 2.433, 19.122], [-0.886, 6.669, 19.601], [2.825, 3.475, 19.497], [-2.73, 4.503, 19.454], [1.708, 4.013, 22.312], [-2.946, 2.38, 21.758], [-5.78, 3.08, 22.187], [4.445, 3.519, 23.071], [-1.217, 4.692, 22.04], [2.611, 1.281, 23.334], [-0.228, 1.973, 22.697], [2.906, 3.529, 25.928], [-1.604, 1.754, 25.369], [-4.497, 2.515, 24.903], [-0.661, 6.587, 26.172], [0.182, 4.01, 24.996], [-2.558, 4.459, 26.003], [1.121, 1.353, 26.474]]}}], "notes_on_the_results": {"notes": ["the calculated gap is 0.2 to 0.4 eV narrower than the measured one"]}, "run_times": ["structure search with the learned potential PET-MAD, 2 runs (83 to 118 atoms): 487 to 489 s each on 16 vCPUs (AMD EPYC).", "r²SCAN relaxation in our DFT code, 2 runs (83 to 118 atoms): 153 to 313 s each on 16 vCPUs (Intel Xeon).", "r²SCAN single point in our DFT code (118 atoms): 2,244 s on 16 vCPUs (AMD EPYC).", "r²SCAN single point in our DFT code (83 atoms): 131 s on 16 vCPUs (AMD EPYC)."]}